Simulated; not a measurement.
{"formula": "SrNi2Ga9", "space_group": "P6/mmm", "property": "optical response and colour of a metal", "method": {"name": "r²SCAN", "program": "dft", "known_error": "In our tests on 21 metals, its reflectance near 633 nm missed the measured one by 4 percentage points in the median, but by 19 to 28 in copper, TiN and AuAl₂, and in an earlier test by 38 in VN."}, "notes": ["The spectrum is that of independent particles, without local fields or spin–orbit coupling. The free electrons' damping isn't calculated, but taken as 0.1 eV. The transitions between bands are smeared by 0.1 eV, and their lifetimes, which would smooth peaks and dips, are left out.", "A reflectance is a flat surface's at normal incidence, and the colour is that of its mirror reflection in daylight. They and ε are means over polarisations. The film is free-standing and has that mean ε, and the sunlight is AM1.5G. The sphere is far smaller than the wavelength, and a value for a range is a mean over photon energy.", "The lowest plasmon is taken as the first energy at which ε₁ rises through zero with an ε₂ under 2, or under 5 if that zero is sharp. The strongest peak of energy loss can lie far higher. Over 8 eV ε₁ often grazes zero, so the plasmon can be many eV wide, and another zero could have counted. Its energy hasn't been tested against measurement."], "structure": {"cell": {"a": 7.875, "c": 3.917}, "sites": [["Sr", "1a", 0, 0, 0], ["Ni", "2c", "1/3", "2/3", 0], ["Ga", "3f", 0.5, 0, 0], ["Ga", "6m", 0.208, 0.416, 0.5]], "relaxed_in": "r²SCAN", "starting_structure": "a calculated one from the Alexandria database"}, "values": {"unscreened_plasma_energy_of_free_electrons_eV": 4.44, "least_unscreened_plasma_energy_over_polarisations_eV": 4.33, "polarisation_of_plasmon_and_onset": "none, as they are those of the mean ε", "lowest_plasmon_eV": 13.99, "interband_onset_eV": null, "reflectance_percent": {"450 nm": 68, "550 nm": 68, "633 nm": 69, "650 nm": 70}, "permittivity_at_633_nm": {"ε1": -16, "ε2": 35}, "interband_ε2": {"0.5 eV": 95, "0.75 eV": 52, "1 eV": 38, "1.25 eV": 49, "1.5 eV": 55, "2 eV": 34, "3 eV": 15, "5 eV": 6.9}, "plasmonic_quality_−ε1/ε2_at_633_nm": 0.45, "colour_CIELAB": {"L*": 86, "a*": 0, "b*": 1, "C*": 1}, "sunlight_absorbed_by_an_opaque_piece_percent": 32, "daylight_through_a_10_nm_film_percent": 13, "width_of_hyperbolic_range_eV": 0.0, "absorption_of_a_small_sphere_in_water_um2_per_um3": {"400 to 700 nm": 10, "700 to 1350 nm": 3.0}, "mean_interband_ε2_from_800_to_2500_nm": 54}, "ground_state": {"method": "r²SCAN", "program": "dft", "energy_above_hull_meV_per_atom": 86, "magnetic_order": "none"}, "notes_on_the_results": {"notes": ["The free electrons' plasma energy is 4.44 eV (4.3 across c and 4.7 along c). The mean ε₁ first rises through zero at 0.94 eV, but with an ε₂ of 37 that is too damped to count as a plasmon. The lowest zero that is sharp, or has little loss, is the plasmon at 13.99 eV.", "Up to 8 eV, the mean ε₂ of the transitions between bands has a local peak of 55 at 1.5 eV. It is already over 1 at 0.3 eV, the lowest energy that is looked at, so no onset is given. A clear window, in which it stays under 1 just above the plasmon, is looked for only where the plasmon lies under 5 eV.", "At 633 nm, by axis, ε is −22 + 42i across c and −4.5 + 23i along c. Depending on the polarisation, it reflects 74% across c and 60% along c, a contrast of 14 points.", "The absorption of a small sphere of it in water has no strong, clear peak between 0.5 and 5 eV, but rises to 64 μm² per μm³ by 5 eV. The sphere's plasmon needs ε₁ near −3.5 and a small ε₂.", "From 0.91 eV to 1.02 eV, ε₁ is negative for one polarisation and positive for another, and that is the widest of several such stretches. But to count as hyperbolic it has to be larger in size than ε₂ in both, and no such range is 0.05 eV wide. Within that stretch it comes nearest at 0.97 eV, where ε is 9.3 + 42i across c and −7.0 + 29i along c."]}, "run_times": {"this_property": ["r²SCAN single point with independent-particle optics (12 atoms, 396 k-points, 163 bands, k·p interpolation between the k-points): 3.0 min on 4 vCPUs (Intel Xeon)."]}}